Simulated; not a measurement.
{"formula": "LaZnPO", "space_group": "P4/nmm", "property": "point defect", "of": {"defect": "O on P's site"}, "method": {"name": "HSE06 supercell at one k-point, with the atoms held where r²SCAN left them after a search in PBEsol, and corrected for its size", "program": "VASP 6.6.1, with our DFT code for the band gap and the permittivities, and pydefect 0.10.1 for the correction"}, "notes": ["Charges from +1 to −1 were calculated, in a supercell of 64 atoms whose images lie 11.4 Å apart. There, at one mean-value k-point, away from Γ, VASP relaxed ten defect structures with PBEsol, and then, with r²SCAN, the best at each charge that the defect held. A relaxation stops, often at its first step in the second functional, once it is predicted to gain under 4 meV more in the first or 8 meV in the second, and that gain is counted. One that runs out of steps may have up to 50 meV left. The size correction (after Kumagai and Oba) uses a static permittivity of 19 to 26 by axis.", "Only the nearest neighbours are listed, so longer bonds may be left out."], "caution": "Some of these results are doubtful; see the notes after them.", "values": {"host_band_gap_eV": 1.43, "stable_charges": [1, -1], "transition_levels": [{"charges": "+1/-1", "above_valence_band_eV": 1.19, "below_conduction_band_eV": 0.25}]}, "structure": {"origin_choice": 2, "cell": {"a": 4.028, "c": 8.94}, "sites": [["La", "2c", 0.25, 0.25, 0.3608], ["Zn", "2a", 0.75, 0.25, 0], ["P", "2c", 0.25, 0.25, 0.8388], ["O", "2b", 0.75, 0.25, 0.5]], "relaxed_in": "r²SCAN", "starting_structure": "a calculated one from the Materials Project"}, "ground_state": {"method": "r²SCAN", "program": "our DFT code", "energy_above_hull_meV_per_atom": 0, "magnetic_order": "none"}, "notes_on_the_results": {"notes": ["VASP then ran HSE06 on three of the defect's structures and on the perfect cell, with the atoms held. Those are the states that were stable in r²SCAN or might become so, and the hybrid hasn't tested any other charge. The valence-band top is the perfect cell's highest level, moved by r²SCAN's step from its k-point to the true top, and the gap of 1.4 eV is HSE06's by our DFT code.", "As the Fermi level rises through the gap, the defect's charge goes from +1 to −1. (+1/−1) lies 1.19 eV above the valence-band top and 0.25 eV below the conduction-band bottom. It takes more than one electron at once (negative U), and there the charge 0 lies 0.24 eV higher by a hydrogen-like estimate.", "Counting from the valence-band top, the study from r²SCAN's energies, in the same gap, has (+1/−1) at 1.12 eV.", "At a charge of +1, it has 4 Zn at 2.13 to 2.18 Å, where P had 4 Zn at 2.48 Å and 4 La at 3.36 Å (of which 4 La are now 3.81 Å away), and lies 0.7 Å off the site. At a charge of −1, it has 1 Zn at 1.93 Å and 2 La at 2.35 Å, where P had 4 Zn at 2.48 Å and 4 La at 3.36 Å (of which 2 La are now 4.07 Å away and 3 Zn are now 3.16 to 3.62 Å away), and lies 1.4 Å off the site.", "Much of the conduction-band bottom lies on La, whose 4f levels r²SCAN misplaces, so the defect's levels are less sure than usual.", "The remaining notes are on the crystal's structure and ground state.", "At its size, the gap in r²SCAN is typically 20 to 40% too narrow, by our tests, and can be under half the real one."], "on_the_method": {"known_error": "This sort of defect wasn't checked systematically, but donors' levels deeper than 0.1 eV were 0.3 eV from measured ones on average, and anion vacancies' 0.5 eV."}}, "run_times": {"this_property": ["Our DFT code, r²SCAN single point (8 atoms, 64 k-points): 7 s on 4 vCPUs (AMD EPYC).", "Our DFT code, HSE06 single point with band energies (8 atoms, 147 k-points, bands at 2 k-points): 52 s on 16 vCPUs (AMD EPYC).", "Our DFT code, r²SCAN single point with band energies (8 atoms, 128 k-points, bands at 4 k-points): 7 s on 4 vCPUs (AMD EPYC).", "Our DFT code, r²SCAN DFPT Γ-point phonons, permittivity and Born charges with their ground state (8 atoms, 144 k-points, 486-point k-mesh for the density and further k-points of its own for the field's response): 33 s on 16 vCPUs (AMD EPYC).", "pydefect, finite-size charge corrections, 11 runs: 2 to 3 s each on 4 vCPUs (AMD EPYC), summing to 25 s.", "Its runs, timed or not, include those on the perfect crystal, and the semilocal search for the defect's structures."]}}